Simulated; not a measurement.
{"formula": "UH2Br2", "space_group": "C2/m", "property": "orbital make-up of the electronic states", "method": {"name": "r²SCAN+rVV10, with Löwdin's projections of the states", "program": "our DFT code", "known_error": "In our tests on 61 crystals, our DFT code and VASP agreed within 0.05 eV on a centre and 1 point on a share nine times in ten, but another choice of orbitals often changes a share by 10 to 60% of itself, and typically moves a centre by 0.1 eV, or by 0.3 for an early metal's d and 0.7 for a metal's p."}, "notes": ["Our DFT code projects the states on free atoms' orbitals, made orthogonal by Löwdin's method, and our own script averages over energy, so counts and shares are approximate.", "A shell's centre is the mean energy of the middle 80% of its filled states, over all its element's atoms, and its marks are the means around their 10% and 90% points. Its count includes its share of the bonds, so a formally empty shell has one too.", "Energies are from the valence-band top, and states are counted down to −12 eV, or −17 for U 6d and Br 4p. A shell may have gaps between its marks, so its centre is a mean and needn't be a level. Weight in a distant band can pull a mark far out, and the centre too.", "In reality the 5f states of U are much changed by spin–orbit coupling and by correlation, which are left out, so their figures are only a rough guide.", "The shares of the highest filled and the lowest empty state are means over any states that are degenerate with them. Those within 0.3 eV can differ, since a flatter band nearby can outweigh that state.", "The rest of the states lies in shells that aren't named, such as most elements' outer s, or in no orbital, as between the atoms. Most metals' empty p shells aren't projected on, so their neighbours' counts and shares take in part of that weight.", "The d shell of U is wide enough to take in part of the neighbours' states, so its weight in the filled states can be too high.", "These states are calculated without spin–orbit coupling, which would split Br 4p.", "The remaining notes are on the crystal's structure and ground state.", "A partly filled 5f shell has several states in r²SCAN, and a calculation can end in one that is up to 0.1 eV per atom above the lowest, with another gap and another ranking of the magnetic orders. An order of the 5f electrons can distort a crystal far more here than it really does: in our tests it strained a cubic one by 3.5%.", "The ground state's moments on uranium are the spins alone, without the orbital moments that spin–orbit coupling brings. The real moments on uranium, and their order, may be quite different, or they may vanish.", "r²SCAN puts the filled 5f levels of uranium too high and the empty ones too low, so the real gap may be much wider than r²SCAN's, as it was by 1.5 to 2 eV in our tests of three dioxides.", "With spin–orbit coupling a gap in r²SCAN+rVV10 is usually too narrow, so it needn't be nearer the real one than the gap without.", "r²SCAN+rVV10 can choose the wrong magnetic order, or give one to a crystal that really has none."], "values": {"filled_shells": {"U 6d": {"electrons_per_atom": 2.4, "centre_eV": null, "lower_mark_eV": null, "upper_mark_eV": -2.3}, "U 5f": {"electrons_per_atom": 2.9, "centre_eV": -0.96, "lower_mark_eV": -3.1, "upper_mark_eV": -0.2}, "H 1s": {"electrons_per_atom": 0.9, "centre_eV": -4.04, "lower_mark_eV": -6.3, "upper_mark_eV": -1.9}, "Br 4p": {"electrons_per_atom": 5.1, "centre_eV": -3.2, "lower_mark_eV": -4.8, "upper_mark_eV": -2.1}}, "shares_within_0.3_eV_of_the_valence_band_top_percent": {"U 5f": 93, "Br 4p": 4, "U 6d": 1, "H 1s": 1}, "shares_within_0.3_eV_of_the_conduction_band_bottom_percent": {"U 5f": 93, "Br 4p": 5, "U 6d": 1, "H 1s": 1, "the rest": 1}, "shares_of_the_highest_filled_state_percent": {"U 5f": 100}, "shares_of_the_lowest_empty_state_percent": {"U 5f": 90, "U 6d": 5, "Br 4p": 5}, "other_spins_edge_below_the_valence_band_top_eV": 1.45, "other_spins_edge_above_the_conduction_band_bottom_eV": 0.71, "top_and_bottom_have_opposite_spins": false}, "structure": {"cell": {"a": 6.469, "b": 3.699, "c": 7.838, "beta": 106.85}, "sites": [["U", "2a", 0, 0, 0], ["H", "4i", 0.3524, 0, 0.0577], ["Br", "4i", 0.2391, 0, 0.7121]], "relaxed_in": "r²SCAN+rVV10", "starting_structure": "a calculated one from the Alexandria database"}, "ground_state": {"method": "r²SCAN+rVV10", "program": "our DFT code", "energy_above_hull_meV_per_atom": 43, "magnetic_order": "ferromagnetic", "kind_of_order_is_decided_in_this_method": false}, "notes_on_the_results": {"notes": ["Part of U 6d lies far down, among the s bands, which pull its lower mark down to −11.0 eV, and can pull its centre too, which comes out at −4.40 eV, so neither is given as a value.", "The remaining notes are on the crystal's structure and ground state.", "The crystal's relaxation began in space group R-3m with 5 atoms in the primitive cell, and didn't keep that symmetry."]}, "run_times": {"this_property": ["Our DFT code, r²SCAN+rVV10 single point with density of states (5 atoms, 10×10×10 k-mesh, 18×18×18 k-mesh for the density of states, spin-polarised): 1.9 min on 16 vCPUs (Intel Xeon)."]}}